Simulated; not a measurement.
{"material": "amorphous Ge₂₁As₉Se₇₀", "family": "infrared chalcogenide glasses", "design": {"base": "Se", "second": "As", "second_percent": 9, "third": "Ge", "third_percent": 21, "fourth": null, "fourth_percent": 0}, "nominal_atomic_percent": {"As": 9.0, "Ge": 21.0, "Se": 70.0}, "method": "A learned potential (a NEP) cooled 6 melts of about 100 atoms (starting temperature 1200 K) at 0.7 K/ps, under 0.3 GPa, and another, PET-MAD, annealed them. r²SCAN+rVV10 then relaxed each glass's atoms and volume at 0 K. The melts were cooled under a load, which was chosen to bring six trial glasses near their measured densities. So fast a quench leaves more disorder than a real glass has, and the composition may really crystallise or unmix. VASP then calculated the cells in r²SCAN+rVV10 at one k-point, without spin. A cell counts as relaxed if no force is over 0.15 eV/Å. A learned potential proposes how the ions follow a strain or a field, and directions in which it slides are pinned. That can leave one cell's modulus a fifth too high. The moduli are Voigt's averages, an upper bound. Neighbours are counted within 0.4 Å of the sum of their covalent radii but not across four-membered rings, and their means are over the atoms. The mean bond length averages each kind of bond's median. The formation energy is from the elements' crystals and molecules, whose runs had their own cutoff and k-meshes, with no correction. The electrons' responses are plain r²SCAN's. The spectrum is of independent electrons on a finer mesh, with the empty bands raised by HSE06's shift. Tauc's line is fitted where α is 100,000 to 400,000 per cm. The index is at 1550 nm, from that spectrum alone. The index leaves out the defects' absorption, below the Tauc gap or under 0.25 eV in r²SCAN. A nearly gapless cell's index can be a fifth from the others'.", "check_against_measurements": {"summary": "Against measurements on chalcogenide films and glasses, this method's mean error, and its root-mean-square error in a change, were: density 3% low and 4% (32 cases, and 1 with no value); Young's modulus 14% low and 20% (32 cases); index 7% high and 11% (18 cases); dielectric constant κ 4% high and 24% (8 cases, and 2 with no value); Tauc gap 22% low and 29% (27 cases). Over amorphous materials of all sorts, they were 1% high and 2% for 50 bond lengths, and 1% high and 13% for 53 coordination numbers. Between like materials the Tauc gap did no better than predicting no change. There were too few cases to judge dielectric constant κ. No formation energy or thermal conductivity was compared.", "properties": {"density": {"bar": "met", "least_change_taken_as_resolved": "10%"}, "Young's modulus": {"bar": "missed, with an error in a change of 20%, against a bar of 13% and 44% for predicting no change", "least_change_taken_as_resolved": "22%"}, "refractive index": {"bar": "missed, with an error in a change of 11%, against a bar of 3.5% and 22% for predicting no change", "least_change_taken_as_resolved": "13%"}, "mean bond length": {"bar": "missed, with an error in a change of 2.7% among films, against a bar of 2% and 22% for predicting no change", "least_change_taken_as_resolved": "4%"}, "mean coordination number": {"bar": "missed, with an error in a change of 13% (15% among films), against a bar of 10% and 69% for predicting no change", "least_change_taken_as_resolved": "17%"}}, "failed": {"Tauc gap, between like materials": "an error in a change of 29%, against a bar of 9% and 24% for predicting no change"}}, "remarks": ["Tauc's line is fitted to the cells' mean r²SCAN spectrum of independent electrons, raised by that much, where α is 100,000 to 400,000 cm⁻¹."], "density_g_per_cm3": {"mean": 4.146, "standard_error": 0.045, "cells": 6}, "youngs_modulus_gpa": {"mean": 13.201, "standard_error": 0.529, "cells": 6}, "refractive_index": {"mean": 2.456, "standard_error": 0.032, "cells": 4}, "static_dielectric_constant": {"mean": 8.172, "standard_error": 0.403, "cells": 4}, "tauc_gap_ev": {"mean": 1.804, "standard_error": 0.086, "cells": 4}, "mean_coordination": {"mean": 2.51, "standard_error": 0.0, "cells": 6}, "mean_bond_length_angstrom": {"mean": 2.386, "standard_error": 0.001, "cells": 6}, "formation_energy_ev_per_atom": {"mean": -0.134, "standard_error": 0.002, "cells": 6}, "reuss_lower_bound_on_youngs_modulus_gpa": 11.389, "neighbours": {"As": {"Ge": {"number": 0.037, "median_distance_angstrom": 2.512}, "Se": {"number": 2.981, "median_distance_angstrom": 2.423}}, "Ge": {"Se": {"number": 3.984, "median_distance_angstrom": 2.379}}, "Se": {"As": {"number": 0.383, "median_distance_angstrom": 2.423}, "Ge": {"number": 1.195, "median_distance_angstrom": 2.379}, "Se": {"number": 0.419, "median_distance_angstrom": 2.357}}}, "spectrum": {"note": "Near and below the gap it includes the defect states that so fast a quench leaves.", "photon_energy_ev": [0.8, 1.3, 1.8, 2.3, 2.8, 3.3, 3.8, 4.3, 4.8], "epsilon_2": [0.0, 0.069, 0.162, 0.984, 2.982, 5.033, 5.986, 6.108, 6.258]}, "notes_on_the_results": {"remarks": ["HSE06's highest filled and lowest empty levels at Γ, which may be a defect's, lie 2.25, 1.71, 1.84, 1.17 eV apart in the cells. It puts the six levels on each side of the gap 0.62 eV further apart, on average, than r²SCAN does.", "The cells' own indices are 2.368, 2.459, 2.472, 2.523, and those cells' mean density is 4.125 g/cm³."]}, "run_times": ["melt and quench on a learned NEP in LAMMPS, and an anneal on PET-MAD-S 1.6, 6 runs (98 to 102 atoms): 1,160 to 1,791 s each on 4 vCPUs (AMD EPYC).", "r²SCAN+rVV10 relaxation in VASP, 6 runs (98 to 102 atoms): 426 to 1,219 s each on 16 vCPUs (AMD EPYC).", "r²SCAN response to a field in VASP, 4 runs (98 to 102 atoms): 933 to 2,775 s each on 16 vCPUs (AMD EPYC, Intel Xeon).", "r²SCAN+rVV10 force constants in VASP, 4 runs (98 to 102 atoms): 562 to 804 s each on 16 vCPUs (AMD EPYC, Intel Xeon).", "r²SCAN+rVV10 elastic constants in VASP, 6 runs (98 to 102 atoms): 815 to 1,258 s each on 16 vCPUs (AMD EPYC, Intel Xeon).", "HSE06 levels in VASP, 4 runs (98 to 102 atoms): 144 to 200 s each on 16 vCPUs (AMD EPYC).", "r²SCAN optical spectrum in VASP, 4 runs (98 to 102 atoms): 465 to 657 s each on 16 vCPUs (AMD EPYC)."]}